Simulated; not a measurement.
{"formula": "LaFeAsO", "space_group": "P4/nmm", "property": "magnetocrystalline anisotropy and orbital moments", "method": {"name": "r²SCAN with spin–orbit coupling, by second variation with a local stand-in for r²SCAN's exchange–correlation kernel in the spins' response", "program": "dft", "known_error": "On insulators with first-row d³ or high-spin d⁵ ions in our tests, it missed the measured anisotropy by up to 0.35 meV per magnetic atom."}, "notes": ["These values belong to the calculated collinear order, which may well not be the real one, and another order would have others.", "The finest k-mesh has 512 points, with 162 empty bands and a smearing of 0.05 eV.", "In the calculated order, spins are opposed in half of the Fe–Fe pairs at 2.87 Å and in all at 4.06 Å. The real crystal's pattern can be another.", "The remaining notes are on the crystal's structure and ground state.", "In square sheets of Fe in tetrahedra, r²SCAN gives moments that are too large, and often a gap. Real crystals with such sheets are mostly metals, with smaller moments or, as in FeSe and LiFeAs, no magnetic order.", "r²SCAN can choose the wrong magnetic order, or give one to a crystal that really has none."], "caution": "Some of these results are doubtful; see the notes after them.", "values": {"anisotropy_constant_MJ_per_m3": null}, "structure": {"origin_choice": 2, "cell": {"a": 4.06, "c": 8.882}, "sites": [["La", "2c", 0.25, 0.25, 0.3617], ["Fe", "2a", 0.75, 0.25, 0], ["As", "2c", 0.25, 0.25, 0.8454], ["O", "2b", 0.75, 0.25, 0.5]], "relaxed_in": "r²SCAN", "starting_structure": "a measured one from the Crystallography Open Database"}, "measured": ["The measured direction of the moments is along [110], in tetragonal axes, though the ordered crystal is orthorhombic, at 9.5 K, by neutron diffraction (Li et al., arXiv:1007.2197, 2010).", "A measured direction is that of the real order, which may not be the calculated one, and can change with temperature."], "ground_state": {"method": "r²SCAN", "program": "dft", "energy_above_hull_meV_per_atom": 0, "magnetic_order": "antiferromagnetic"}, "notes_on_the_results": {"notes": ["None of the figures below is given as a value, since r²SCAN gives its sheets of Fe a gap and moments that are probably false, and with those it orders FeTe at ten times its measured temperature.", "Spin–orbit coupling is added to the collinear state by second variation. In r²SCAN the spin moments within atomic spheres are Fe ±2.91 μB. Without spin–orbit coupling, and on a rough k-mesh, the gap is about 0.4 eV.", "The easiest direction comes out as [1 −1 0]. Spins along c cost 0.097 meV per magnetic atom more, and along [110], the hardest, 0.099. The barrier between the first two is K = 0.213 MJ/m³, to within about 0.001 from the k-points and their smearing. In our tests on insulators semilocal functionals have missed by as much as this K, so which direction is easiest is in some doubt. The order has less symmetry than the crystal, and these directions are for one of its domains.", "In meV per magnetic atom, the energy along c less that along [1 −1 0] is made of +0.044 from spin–orbit coupling in second variation and +0.053 from the dipolar fields of every atom's moment, an anion's too (without a sample's shape). Half the change in each element's spin–orbit energy is La +0.014, Fe −0.057, As +0.082, O +0.000. That splits what two elements cause together equally between them, and would add up to the first part if second order were exact.", "Orbital moments within atomic spheres, in second variation, with the spins along [1 −1 0] and then along c, and positive where parallel to the atom's spin: Fe 0.064 and 0.061 μB.", "The remaining notes are on the crystal's structure and ground state.", "In its magnetic order, a distortion strains the crystal by up to 1.1%, which is averaged out in the structure that is given."]}, "run_times": {"this_property": ["r²SCAN single point with force-theorem magnetic anisotropy, 2 runs (16 atoms, 64 k-points, spin-polarised): 44 s and 2.0 min (512-point k-mesh for the non-self-consistent bands) on 16 vCPUs.", "pymatgen, Ewald sums of magnetic dipoles: 1 s on 4 vCPUs (Intel Xeon).", "Together these used 44 vCPU-minutes."]}}